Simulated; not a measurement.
{"formula": "KNaSi2O5", "space_group": "P2_1/c", "property": "electronic permittivity and Born charges", "method": {"name": "HSE06 perturbation theory, with the ions held, on the structure from r²SCAN", "program": "dft", "known_error": "In our tests of HSE06 on 19 crystals without moments, the electronic permittivity was typically 2% from the measured one, and at worst 35% too low."}, "notes": ["The indices and the reflectance, at normal incidence, hold well below the gap and above the vibrations, and the polarisability is by Clausius and Mossotti's relation. A single permittivity is a mean over directions, and the single index and the reflectance follow from the mean electronic permittivity. The principal indices are listed lowest first, and the birefringence is their spread.", "Tensors have x along a and y in the plane of a and b, and a Born tensor is that of the atom at its site's listed position, with a row for each direction of the field. An element's sites are numbered in the structure's order.", "The structure's stability wasn't tested in HSE06.", "The remaining notes are on the crystal's structure and ground state.", "The gap in r²SCAN is typically 20 to 30% too narrow, by our tests."], "structure": {"cell": {"a": 4.842, "b": 13.576, "c": 7.419, "beta": 91.31}, "sites": [["K", "4e", 0.2001, 0.2009, 0.2868], ["Na", "4e", 0.277, 0.5939, 0.9749], ["Si", "4e", 0.1951, 0.0488, 0.7824], ["Si", "4e", 0.2983, 0.6305, 0.5138], ["O", "4e", 0.1297, 0.5694, 0.6683], ["O", "4e", 0.2197, 0.7416, 0.4913], ["O", "4e", 0.2495, 0.0743, 0.5793], ["O", "4e", 0.2518, 0.5695, 0.3213], ["O", "4e", 0.3731, 0.1146, 0.9305]], "relaxed_in": "r²SCAN", "starting_structure": "a measured one from the Crystallography Open Database"}, "values": {"electronic_permittivity": 2.35, "refractive_index": 1.53, "principal_refractive_indices": [1.529, 1.53, 1.538], "birefringence": 0.008, "reflectance_below_the_gap": 0.044, "electronic_polarisability_Å3_per_formula_unit": 9.02, "electronic_permittivity_tensor": [[2.36, 0, 0.01], [0, 2.34, 0], [0.01, 0, 2.34]], "born_charges_e": [{"site": "K", "mean": 1.2, "tensor": [[1.18, 0.01, 0], [0, 1.21, 0.11], [0.01, 0.04, 1.23]]}, {"site": "Na", "mean": 1.08, "tensor": [[1.04, 0, 0.01], [-0.01, 1.07, -0.03], [0, -0.05, 1.13]]}, {"site": "Si1", "mean": 3.02, "tensor": [[3.15, 0.1, 0.15], [-0.15, 2.87, -0.08], [-0.15, -0.17, 3.03]]}, {"site": "Si2", "mean": 3.0, "tensor": [[3.22, 0.09, -0.09], [-0.15, 3.05, 0.16], [0.2, -0.05, 2.74]]}, {"site": "O1", "mean": -1.71, "tensor": [[-2.28, -0.44, 0.62], [-0.38, -1.28, 0.21], [0.52, 0.28, -1.56]]}, {"site": "O2", "mean": -1.58, "tensor": [[-1.43, 0.09, 0.01], [0.16, -1.97, 0.03], [-0.04, 0.08, -1.33]]}, {"site": "O3", "mean": -1.58, "tensor": [[-1.39, -0.03, 0.05], [-0.01, -1.36, 0.16], [0.11, 0.13, -1.99]]}, {"site": "O4", "mean": -1.71, "tensor": [[-1.15, -0.15, -0.12], [-0.12, -2.19, -0.59], [-0.1, -0.58, -1.78]]}, {"site": "O5", "mean": -1.73, "tensor": [[-2.32, -0.46, -0.64], [-0.33, -1.39, -0.28], [-0.54, -0.28, -1.47]]}]}, "ground_state": {"method": "r²SCAN", "program": "dft", "energy_above_hull_meV_per_atom": 0, "magnetic_order": "none"}, "run_times": {"this_property": ["HSE06 single point (36 atoms, 6 k-points): 51 s on 16 vCPUs (Intel Xeon).", "HSE06 DFPT permittivity and Born charges with their ground state (36 atoms, 6 k-points, further k-points of its own for the field's response): 67 s on 16 vCPUs (AMD EPYC).", "Together these used 31 vCPU-minutes."]}}